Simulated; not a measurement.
{"series": "on hydroxylated bixbyite Y₂O₃(111), with 3.1 bridging OH per nm²: HY replaces a surface OH with Y, releasing H₂O", "what_changes": "the molecule HY", "about": "These values are gathered from the members' own records, and the series may have further members that aren't given here. A pair of members is compared in the methods that have both. The methods disagree on it if two put it in opposite orders, each by more than any stated margin, and it's otherwise too close to tell if one is within that margin. Signs are counted likewise. A percentage is null where the mean size is within the margin. Agreement between methods doesn't show that they're right.", "quantities": [{"quantity": "the barrier from the lowest earlier minimum on the surface to the saddle, in eV"}, {"quantity": "the largest rise on the whole way from the reactants to the products, any desorption included, in eV"}, {"quantity": "the saddle's energy from the gas, in eV"}, {"quantity": "the reaction energy, in eV", "methods_and_checks": ["Plane-wave PAW DFT on slabs in the DFT code, with no zero-point terms. A learned potential proposed the structures, r²SCAN+rVV10 converged them, and any other method is a single point on those. This sort of step hasn't been checked against measurements. Where 17 of our saddles' energies from the gas were set against experiments, mostly for small molecules on silicon and metals, r²SCAN+rVV10 was off by 0.38 eV on average (70% of their mean size), and too low in 16. On the same structures the error was 0.30 eV (55%) in rev-vdW-DF2, 0.28 eV (51%) in RPBE. RPBE has no dispersion term, so can put a state that dispersion binds, as it does a large adsorbed molecule, far too high. The methods' agreement is therefore also counted without it."], "members": [{"member": "CF₃COOH", "note": "Its own record lists a doubt.", "r²SCAN+rVV10": -1.27, "HSE06-D3(BJ)": -1.23, "rev-vdW-DF2": -1.07, "RPBE": -0.47, "ωB97M-V": -1.26}, {"member": "EtSH", "note": "Its own record lists a doubt.", "r²SCAN+rVV10": -0.25, "HSE06-D3(BJ)": -0.54, "rev-vdW-DF2": -0.18, "RPBE": 0.07, "ωB97M-V": -0.25}, {"member": "MeSO₃H", "note": "Its own record lists a doubt.", "r²SCAN+rVV10": -1.94, "HSE06-D3(BJ)": -2.16, "rev-vdW-DF2": -1.74, "RPBE": -1.23, "ωB97M-V": -2.01}, {"member": "aniline", "note": "Its own record lists a doubt. Its largest rise ends at a product far above its lowest.", "r²SCAN+rVV10": 0.17, "HSE06-D3(BJ)": -0.01, "rev-vdW-DF2": 0.31, "RPBE": 1.21, "ωB97M-V": 0.16}], "agreement": {"margin": 0.03, "all methods but RPBE": {"on_each_member's_sign": {"agree": 3, "disagree": 0, "too_close_to_tell": 1}, "on_each_pair's_order": {"agree": 6, "disagree": 0}}, "all methods": {"on_each_member's_sign": {"agree": 2, "disagree": 1, "too_close_to_tell": 1}, "on_each_pair's_order": {"agree": 6, "disagree": 0}}, "HSE06-D3(BJ) against r²SCAN+rVV10": {"on_each_member's_sign": {"agree": 3, "disagree": 0, "too_close_to_tell": 1}, "on_each_pair's_order": {"agree": 6, "disagree": 0}, "mean_difference": -0.163, "mean_absolute_difference_as_percent_of_the_mean_size": 20.1, "mean_absolute_difference_in_changes_between_members_as_percent_of_their_mean_size": 14.0}, "rev-vdW-DF2 against r²SCAN+rVV10": {"on_each_member's_sign": {"agree": 4, "disagree": 0}, "on_each_pair's_order": {"agree": 6, "disagree": 0}, "mean_difference": 0.152, "mean_absolute_difference_as_percent_of_the_mean_size": 16.8, "mean_absolute_difference_in_changes_between_members_as_percent_of_their_mean_size": 6.1}, "ωB97M-V against r²SCAN+rVV10": {"on_each_member's_sign": {"agree": 4, "disagree": 0}, "on_each_pair's_order": {"agree": 6, "disagree": 0}, "mean_difference": -0.0175, "mean_absolute_difference_as_percent_of_the_mean_size": 2.5, "mean_absolute_difference_in_changes_between_members_as_percent_of_their_mean_size": 3.4}, "RPBE against r²SCAN+rVV10": {"on_each_member's_sign": {"agree": 3, "disagree": 1}, "on_each_pair's_order": {"agree": 6, "disagree": 0}, "mean_difference": 0.718, "mean_absolute_difference_as_percent_of_the_mean_size": 79.1, "mean_absolute_difference_in_changes_between_members_as_percent_of_their_mean_size": 30.6}}}, {"quantity": "the adsorption energy, in eV", "methods_and_checks": ["Plane-wave PAW DFT on slabs in the DFT code, with no zero-point terms. A learned potential proposed the structures, r²SCAN+rVV10 converged them, and any other method is a single point on those. This sort of step hasn't been checked against measurements. Where 17 of our saddles' energies from the gas were set against experiments, mostly for small molecules on silicon and metals, r²SCAN+rVV10 was off by 0.38 eV on average (70% of their mean size), and too low in 16. On the same structures the error was 0.30 eV (55%) in rev-vdW-DF2, 0.28 eV (51%) in RPBE. RPBE has no dispersion term, so can put a state that dispersion binds, as it does a large adsorbed molecule, far too high. The methods' agreement is therefore also counted without it."], "members": [{"member": "EtSH", "note": "Its own record lists a doubt.", "r²SCAN+rVV10": -0.83, "HSE06-D3(BJ)": -0.99, "rev-vdW-DF2": -0.74, "RPBE": -0.08, "ωB97M-V": -0.75}, {"member": "aniline", "note": "Its own record lists a doubt. Its largest rise ends at a product far above its lowest.", "r²SCAN+rVV10": -1.44, "HSE06-D3(BJ)": -1.68, "rev-vdW-DF2": -1.21, "RPBE": 0.04, "ωB97M-V": -1.47}], "agreement": {"margin": 0.03, "all methods but RPBE": {"on_each_member's_sign": {"agree": 2, "disagree": 0}, "on_each_pair's_order": {"agree": 1, "disagree": 0}}, "all methods": {"on_each_member's_sign": {"agree": 1, "disagree": 1}, "on_each_pair's_order": {"agree": 0, "disagree": 1}}, "HSE06-D3(BJ) against r²SCAN+rVV10": {"on_each_member's_sign": {"agree": 2, "disagree": 0}, "on_each_pair's_order": {"agree": 1, "disagree": 0}, "mean_difference": -0.2, "mean_absolute_difference_as_percent_of_the_mean_size": 17.6, "mean_absolute_difference_in_changes_between_members_as_percent_of_their_mean_size": 13.1}, "rev-vdW-DF2 against r²SCAN+rVV10": {"on_each_member's_sign": {"agree": 2, "disagree": 0}, "on_each_pair's_order": {"agree": 1, "disagree": 0}, "mean_difference": 0.16, "mean_absolute_difference_as_percent_of_the_mean_size": 14.1, "mean_absolute_difference_in_changes_between_members_as_percent_of_their_mean_size": 23.0}, "ωB97M-V against r²SCAN+rVV10": {"on_each_member's_sign": {"agree": 2, "disagree": 0}, "on_each_pair's_order": {"agree": 1, "disagree": 0}, "mean_difference": 0.025, "mean_absolute_difference_as_percent_of_the_mean_size": 4.8, "mean_absolute_difference_in_changes_between_members_as_percent_of_their_mean_size": 18.0}, "RPBE against r²SCAN+rVV10": {"on_each_member's_sign": {"agree": 1, "disagree": 1}, "on_each_pair's_order": {"agree": 0, "disagree": 1}, "mean_difference": 1.11, "mean_absolute_difference_as_percent_of_the_mean_size": 98.2, "mean_absolute_difference_in_changes_between_members_as_percent_of_their_mean_size": 119.7}}}]}